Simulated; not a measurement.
{"formula": "Zr3CoSn2", "space_group": "Pnma", "property": "relaxed structure and formation energy", "method": {"name": "r²SCAN", "program": "dft", "known_error": "On magnetic metals in our tests, it missed measured formation enthalpies by 0.08 eV per atom and volumes by 2% on average. Its competing phases and elements may have used any of our builds. Put on one zero, their energies agreed within 0.13 meV per atom in nine of ten, but about one magnetic run in fifty ended in another state."}, "notes": ["The values with spin–orbit coupling rest on a further run, with no atom moved and the spins started along c. All the others leave it out.", "The hull is built from a list of measured and predicted phases of these elements, in the same method. Most of those were relaxed by a learned potential and then loosely by DFT, which in a few left the potential's cell as it was.", "In our tests the cohesive energies of 22 transition metals missed by 0.4 eV per atom on average, and a compound carries its elements' errors in proportion.", "The states at the Fermi level are averaged over about 0.1 eV.", "A label such as Zr1 counts that element's sites, in the structure's order.", "The formation energy is relative to ω-Zr (lower in r²SCAN than its usual form), ferromagnetic fcc Co (lower in r²SCAN than its usual form) and grey Sn.", "Our list of phases has no other structure of this formula, so none was compared.", "r²SCAN puts the magnetic metals Cr, Fe and Co too low in energy beside many of their compounds, so one that has been made can seem unstable, most of all where that element is among its competing phases. In our tests, the formation energies of CoSb, Co₂P, Zr₂Co, HfCo₂, FeGe, FeSi and Cr₃Si lay about 0.1 to 0.2 eV per atom above measured ones, but those of Pt's alloys with Cr or Fe (CrPt₃, FePt, FePt₃ and Fe₃Pt) lay about as far below. r²SCAN puts grey tin, the reference for Sn, about 0.1 eV per atom too far below white tin, the metal (against the real difference in Mehl et al., arXiv:2010.07168). So a metal's formation energy can be about 0.1 eV too high for each Sn atom, as our fit to measured intermetallics also finds, with a wide scatter. That changes its energy above the hull only where elemental Sn is a competing phase.", "r²SCAN can give a metal moments that are too large, or that the real one lacks, and can choose the wrong order."], "caution": "Some of these results are doubtful; see the notes after them.", "values": {"formation_energy_eV_per_atom": -0.455, "energy_above_hull_meV_per_atom": 99, "cohesive_energy_eV_per_atom": 5.17, "band_gap_eV": 0.0, "states_at_fermi_level_per_eV_per_atom": 0.57, "unenhanced_sommerfeld_coefficient_mJ_per_K2_per_mol_of_atoms": 1.35, "density_g_per_cm3": 7.54, "volume_Å3_per_atom": 20.91, "magnetic_order": "antiferromagnetic", "kind_of_order_is_decided_in_this_method": true, "net_moment_μB_per_formula_unit": 0.0, "formation_energy_with_spin_orbit_eV_per_atom": -0.457, "band_gap_with_spin_orbit_eV": 0.0, "states_at_fermi_level_with_spin_orbit_per_eV_per_atom": 0.57, "dimensions_of_bonding": 3, "is_polar": false, "nearest_neighbours_Å": {"Co–Sn": 2.61, "Zr–Co": 2.71}, "neighbours": {"Zr1": "1 Co at 2.71 Å, 5 Sn (2 at 2.93, 2 at 2.95 and 1 at 2.99 Å) and 4 Zr (1 at 3.48, 1 at 3.64 and 2 at 3.66 Å)", "Zr2": "2 Co at 2.84 Å, 5 Sn (1 at 3.02, 3 at 3.07 and 1 at 3.23 Å) and 5 Zr (1 at 3.12, 2 at 3.28 and 2 at 3.66 Å)", "Zr3": "3 Co (2 at 2.89 and 1 at 3.14 Å), 5 Sn (2 at 2.90, 2 at 3.01 and 1 at 3.06 Å) and 5 Zr at 3.12 to 3.64 Å", "Co": "4 Sn (3 at 2.61 and 1 at 3.12 Å) and 6 Zr at 2.71 to 3.14 Å", "Sn1": "1 Co at 2.61 Å and 8 Zr at 2.93 to 3.23 Å", "Sn2": "3 Co (2 at 2.61 and 1 at 3.12 Å) and 7 Zr at 2.90 to 3.07 Å"}, "shortest_distances_of_other_pairs_Å": {"Sn–Sn": 3.9}, "lowest_mixture_of_other_formulas": [{"formula": "Zr5Sn3", "space_group": "P6_3/mcm", "share_of_atoms": 0.667, "formation_energy_eV_per_atom": -0.633, "structure_is_from": "the Materials Project"}, {"formula": "Co2ZrSn", "space_group": "Fm-3m", "share_of_atoms": 0.333, "formation_energy_eV_per_atom": -0.396, "structure_is_from": "the Materials Project"}], "energy_above_that_mixture_meV_per_atom": 99}, "structure": {"cell": {"a": 11.431, "b": 4.266, "c": 10.291}, "sites": [["Zr", "4c", 0.0485, 0.25, 0.1438], ["Zr", "4c", 0.2356, 0.25, 0.8051], ["Zr", "4c", 0.348, 0.25, 0.0813], ["Co", "4c", 0.1215, 0.25, 0.3944], ["Sn", "4c", 0.3255, 0.25, 0.5079], ["Sn", "4c", 0.4981, 0.25, 0.8351]], "relaxed_in": "r²SCAN", "before_relaxation": {"source": "a guess, made by putting other elements into a known structure and scaling its cell", "space_group": "Pnma", "cell": {"a": 11.24, "b": 4.098, "c": 10.986}, "sites": [["Zr", "4c", 0.0509, 0.25, 0.1245], ["Zr", "4c", 0.2158, 0.25, 0.8065], ["Zr", "4c", 0.3793, 0.25, 0.0624], ["Co", "4c", 0.1342, 0.25, 0.3612], ["Sn", "4c", 0.3091, 0.25, 0.5053], ["Sn", "4c", 0.4835, 0.25, 0.8113]]}}, "notes_on_the_results": {"notes": ["DFT reaches this structure both by itself and after a learned potential has taken the relaxation's first steps. No distortion of lower symmetry was looked for, except any that an order of spins or orbitals brings, so the crystal may be unstable against one.", "The crystal's relaxation moved far from the starting structure."]}, "run_times": {"relaxation_and_ground_state": ["The learned potential PET-OMat, first guess at the structure, which DFT may not use (24 atoms): 9 s on 4 vCPUs (Intel Xeon).", "r²SCAN single point, 2 runs (24 atoms, 20 k-points, spin-polarised): 60 to 62 s each on 4 vCPUs (Intel Xeon).", "r²SCAN single point, 23 runs: from 12 s (24 atoms, 108 k-points, spin-polarised, light settings) to 3.0 min (48 atoms, 54 k-points, spin-polarised, light settings) on 16 vCPUs, summing to 25 min.", "r²SCAN relaxation, 5 runs (24 atoms, spin-polarised): from 68 s (32 k-points, 6 steps) to 5.7 min (84 k-points, 12 steps) on 16 vCPUs, summing to 13 min.", "r²SCAN single point with band energies (24 atoms, 192 k-points, bands at 159 k-points, spin-polarised): 2.8 min on 16 vCPUs (Intel Xeon).", "r²SCAN single point with density of states (24 atoms, 63 k-points, 504-point k-mesh for the density of states, spin-polarised): 78 s on 16 vCPUs (Intel Xeon).", "r²SCAN+SOC single point with density of states (24 atoms, 63 k-points, 504-point k-mesh for the density of states): 4.5 min on 16 vCPUs (Intel Xeon).", "Together these used 13 vCPU-hours."]}}